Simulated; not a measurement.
{"formula": "CeNiP2", "space_group": "I-4m2", "property": "electric field gradients and quadrupole couplings", "method": {"name": "r²SCAN", "program": "our DFT code", "known_error": "In our tests on 74 crystals, 83 quadrupole couplings of various elements lay typically 10% from the measured ones, and within 25% four times in five, though small ones can be far off."}, "notes": ["The gradients are for atoms at rest. Vzz is the tensor's principal value of largest size. A coupling is the size of eQVzz/h, for the isotope's tabulated quadrupole moment Q (Stone, IAEA, INDC(NDS)-0833, 2021).", "Spin–orbit coupling is left out, which can move the gradients at and beside Ce. In our tests it moved some heavy elements' by next to nothing, and Bi's in Bi₂Se₃ by over half.", "The gradient at Ni is less sure than the known error says. In our repeats of gradients over 0.3 × 10²¹ V/m² that passed our other checks, our DFT code's and VASP's sizes differed by over a quarter at 17 of 48 sites of Ni and 12 of 44 of Ir, against 4% of all others.", "The remaining notes are on the crystal's structure and ground state.", "r²SCAN leaves the 4f electron of trivalent Ce at the Fermi level, which can make an insulator a metal. A partly filled 4f shell has several states in r²SCAN, and a calculation can end in one that is up to 0.1 eV per atom above the lowest."], "caution": "Some of these results are doubtful; see the notes after them.", "values": {"sites": {"Ce": {"Vzz_1e21_V_per_m2": null}, "Ni": {"Vzz_1e21_V_per_m2": 1.45, "asymmetry": 0.0, "Vzz_axis": "along c", "isotope": "61Ni", "quadrupole_coupling_size_MHz": 5.69, "highest_NQR_line_MHz": 2.84}, "P": {"Vzz_1e21_V_per_m2": 7.79, "asymmetry": 0.2}}}, "structure": {"cell": {"a": 3.918, "c": 8.917}, "sites": [["Ce", "2a", 0, 0, 0], ["Ni", "2c", 0, 0.5, 0.25], ["P", "4e", 0, 0, 0.3736]], "relaxed_in": "r²SCAN", "starting_structure": "a guess, made by putting other elements into another crystal's structure, and relaxing or resizing it with learned potentials"}, "ground_state": {"method": "r²SCAN", "program": "our DFT code", "energy_above_hull_meV_per_atom": 0, "magnetic_order": "none"}, "notes_on_the_results": {"notes": ["In 10²¹ V/m², Vzz comes out as +1.56 (asymmetry 0.00) at Ce. That isn't given as a value, since the f shell may be partly filled, and this calculation can't be relied on for which of its orbitals are filled.", "By Löwdin's projections, Ni's d orbitals hold 8.85 electrons, and dxy + dx²−y² − (dxz + dyz)/2 − dz² is +0.05, with z along the axis of Vzz. These counts move charge from anions to cations, so they compare only between sites with like neighbours, and to about 0.03 electron. A positive imbalance makes Vzz more positive, but uneven p orbitals, which aren't counted, often outweigh it.", "At P, a coarser mesh of k-points may change the gradient by up to a quarter, or by 0.04 × 10²¹ V/m² where it is small.", "The remaining notes are on the crystal's structure and ground state.", "Learned potentials relaxed some other structures of this formula and put them higher, and DFT didn't calculate them, so one may still be lower."]}, "run_times": {"this_property": ["Our DFT code, r²SCAN single point with electric field gradients (4 atoms, 16,000 k-points): 2.0 min on 16 vCPUs (Intel Xeon).", "Our DFT code, r²SCAN single point with electric field gradients (4 atoms, 6,561 k-points): 2.5 min on 4 vCPUs (Intel Xeon).", "Our DFT code, r²SCAN single point (4 atoms, 3,200 k-points): 87 s on 4 vCPUs (Intel Xeon).", "Together these used 47 vCPU-minutes."]}}